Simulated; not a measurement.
{"formula": "AgC5O3NH4S", "space_group": "C2", "property": "Seebeck coefficient against doping and temperature", "of": {"carriers": "electrons"}, "method": {"name": "Boltzmann equation at a constant relaxation time, on HSE06's bands with spin–orbit coupling, as our own script fitted them to its levels and r²SCAN's", "program": "The DFT code and BoltzTraP2 26.3.1", "known_error": "In our only tests with gaps over 1 eV in r²SCAN, on three oxides and TiCoSb, whose gaps reach 2.2 eV, it fell short of all 14 measured coefficients, typically by a third."}, "notes": ["BoltzTraP2 interpolated the bands from 156 k-points that symmetry leaves distinct, and misses further points near the edges by about 1 meV.", "Each mass is that of one parabolic band with as many electrons and the same conductivity or Seebeck coefficient.", "While one sign of carrier conducts, the coefficient depends on how the relaxation time changes with energy, and not on its length. The second set of values has scattering in proportion to the density of states, which in doped crystals missed measurements by more, nearly always falling short, and sometimes had the wrong sign.", "Doping only moves the Fermi level in the static crystal's bands, which is crude at 10²¹ per cm³. Phonon drag and polarons are left out, and whether the crystal can be so doped or so heated isn't calculated.", "The remaining notes are on the crystal's structure and ground state.", "r²SCAN+rVV10 puts Cu's and Ag's filled d levels too high, so such a compound's gap is typically 0.6 to 1.1 eV too narrow, and can close."], "caution": "Some of these results are doubtful; see the notes after them.", "structure": {"cell": {"a": 14.829, "b": 5.332, "c": 7.956, "beta": 95.23}, "sites": [["Ag", "2a", 0, 0, 0], ["Ag", "2b", 0, 0.1071, 0.5], ["C", "4c", 0.1434, 0.2584, 0.2575], ["C", "4c", 0.165, 0.8707, 0.3848], ["C", "4c", 0.2174, 0.5429, 0.7646], ["C", "4c", 0.2278, 0.2491, 0.1952], ["C", "4c", 0.2498, 0.3485, 0.6707], ["O", "4c", 0.0474, 0.6415, 0.6889], ["O", "4c", 0.0889, 0.2583, 0.8448], ["O", "4c", 0.1078, 0.6678, 0.9853], ["N", "4c", 0.1132, 0.075, 0.3532], ["H", "4c", 0.0988, 0.4172, 0.2314], ["H", "4c", 0.1358, 0.7252, 0.4582], ["H", "4c", 0.2092, 0.1828, 0.6425], ["H", "4c", 0.2499, 0.9005, 0.8817], ["S", "4c", 0.105, 0.528, 0.8264]], "relaxed_in": "r²SCAN+rVV10", "starting_structure": "a measured one from the Crystallography Open Database"}, "values": {"net_doping_per_cm3": [1e+18, 1e+19, 1e+20, 1e+21], "seebeck_coefficient_microvolt_per_K": {"300 K": [-722, -524, -325, -128], "600 K": [-775, -577, -378, -179], "900 K": [-796, -598, -399, -198]}, "seebeck_coefficient_with_scattering_by_density_of_states_microvolt_per_K": {"300 K": [-724, -526, -327, -116], "600 K": [-768, -569, -371, -170], "900 K": [-792, -594, -395, -194]}, "seebeck_coefficient_by_axis_microvolt_per_K": {"best conducting": {"300 K": [-724, -525, -326, -128], "600 K": [-774, -576, -377, -177], "900 K": [-794, -596, -397, -195]}, "second": {"300 K": [-706, -508, -311, -134], "600 K": [-789, -591, -393, -201], "900 K": [-823, -625, -427, -228]}, "third": {"300 K": [-675, -477, -280, -115], "600 K": [-799, -601, -405, -230], "900 K": [-868, -670, -472, -282]}}, "conductivity_over_relaxation_time_1e18_per_ohm_m_s": {"300 K": [0.0068, 0.068, 0.68, 6.5], "600 K": [0.0062, 0.062, 0.62, 6.0], "900 K": [0.0056, 0.056, 0.55, 5.3]}, "conductivity_over_relaxation_time_by_axis_1e18_per_ohm_m_s": {"best conducting": {"300 K": [0.019, 0.19, 1.9, 19], "600 K": [0.018, 0.18, 1.8, 17], "900 K": [0.016, 0.16, 1.6, 15]}, "second": {"300 K": [0.00081, 0.0081, 0.079, 0.69], "600 K": [0.00073, 0.0073, 0.073, 0.72], "900 K": [0.00072, 0.0072, 0.072, 0.72]}, "third": {"300 K": [0.00022, 0.0022, 0.021, 0.14], "600 K": [0.00018, 0.0018, 0.017, 0.17], "900 K": [0.0002, 0.002, 0.02, 0.21]}}, "fermi_level_above_the_conduction_band_bottom_eV": {"300 K": [-0.17, -0.11, -0.04, 0.04], "600 K": [-0.37, -0.25, -0.13, 0.01], "900 K": [-0.59, -0.41, -0.23, -0.03]}, "conductivity_mass_in_electron_masses": {"300 K": [4.1, 4.1, 4.1, 4.3], "600 K": [4.5, 4.5, 4.6, 4.7], "900 K": [5.1, 5.1, 5.1, 5.3]}, "seebeck_mass_in_electron_masses": {"300 K": [5.9, 5.9, 5.8, 4.9], "600 K": [4.4, 4.4, 4.4, 4.0], "900 K": [3.5, 3.5, 3.5, 3.1]}, "highest_power_factor_over_relaxation_time_1e10_W_per_m_K2_s": {"300 K": 12, "600 K": 19, "900 K": 21}, "doping_at_that_power_factor_per_cm3": {"300 K": 6e+20, "600 K": 1e+21, "900 K": 1e+21}, "seebeck_coefficient_at_that_power_factor_microvolt_per_K": {"300 K": -176, "600 K": -182, "900 K": -198}, "gap_of_these_bands_eV": 3.71}, "ground_state": {"method": "r²SCAN+rVV10", "program": "dft", "energy_above_hull_meV_per_atom": 286, "magnetic_order": "none"}, "notes_on_the_results": {"notes": ["The bands are r²SCAN's, corrected by a fit to HSE06's own levels at 48 k-points. Near the edges the fit misses a point that is left out of it by about 11 meV, on average.", "The bands have a gap of 3.71 eV, against a gap of 2.50 eV in r²SCAN with spin–orbit coupling.", "Within 0.3 eV of their bottom, the conduction bands have minima at the zone-boundary point k = (0.5, 0.5, 0) (one valley), at the zone-boundary point k = (0.5, 0.5, 0) (one valley, 0.08 eV higher) and at the zone-boundary point k = (0, 0, 0.5) (one valley, 0.24 eV higher). Here k is in the reciprocal axes of the conventional cell. Valleys with a barrier of under 15 meV between them count as one.", "The values without an axis are for grains of all orientations side by side. In so low a symmetry the axes are the conductivity's principal ones, which are found anew at each doping and temperature. It can conduct under 5% as well along the second and along the third as it does at best, so the coefficient there is of little use.", "The highest power factor is sought among the dopings of 10¹⁷ to 10²¹ per cm³ that give the coefficient the carriers' own sign, and leave the Fermi level within 0.5 eV of the gap. At 900 K it is still rising at one of those limits."]}, "run_times": {"this_property": ["r²SCAN single point (30 atoms, 36 k-points): 23 s on 4 vCPUs (AMD EPYC).", "r²SCAN single point (30 atoms, 144 k-points): 16 s on 16 vCPUs (AMD EPYC).", "r²SCAN single point with band energies, 3 runs (30 atoms, 36 k-points): from 10 s (bands at 15 k-points) to 21 s (bands at 78 k-points) on 16 vCPUs (AMD EPYC), summing to 45 s.", "r²SCAN+SOC single point with band energies, 5 runs (30 atoms, 36 k-points): from 15 s (bands at 6 k-points) to 64 s (bands at 64 k-points) on 16 vCPUs (AMD EPYC), summing to 3.7 min.", "Gaussian-process model of a hybrid's correction to the bands, 4 runs: 1 to 2 s each on 4 vCPUs (Intel Xeon), summing to 6 s.", "HSE06+SOC single point with band energies, 3 runs (30 atoms, 15 k-points, light settings): from 2.9 min (bands at 12 k-points) to 5.8 min (bands at 18 k-points) on 16 vCPUs (AMD EPYC), summing to 12 min.", "BoltzTraP2, band interpolation and Boltzmann transport (30 atoms, 16 bands, 156 irreducible k-points): 4 s on 4 vCPUs (Intel Xeon).", "BoltzTraP2, band interpolation and search for valleys (30 atoms, 16 bands, 156 irreducible k-points): 2 s on 4 vCPUs (Intel Xeon).", "Together these used 4.5 vCPU-hours."]}}